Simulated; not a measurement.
{"formula": "La12Co2Ir5", "space_group": "C2/m", "property": "electric field gradients and quadrupole couplings", "method": {"name": "r²SCAN", "program": "dft", "known_error": "These runs use's own PAW data, which differ from the ground state's."}, "notes": ["The gradients are for atoms at rest. Vzz is the tensor's principal value of largest size. A coupling is the size of eQVzz/h, for the isotope's tabulated quadrupole moment Q (Stone, IAEA, INDC(NDS)-0833, 2021). A site's number counts its element's sites in the structure's order.", "Spin–orbit coupling is left out, which can move the gradients at and beside Ir. In our tests it moved some heavy elements' by next to nothing, and Bi's in Bi₂Se₃ by over half.", "The remaining notes are on the crystal's structure and ground state.", "r²SCAN puts the magnetic metals Cr, Fe and Co too low in energy beside many of their compounds, so one that has been made can seem unstable, most of all where that element is among its competing phases."], "caution": "Some of these results are doubtful; see the notes after them.", "structure": {"cell": {"a": 15.965, "b": 7.467, "c": 9.636, "beta": 106.49}, "sites": [["La", "4i", 0.0438, 0, 0.7983], ["La", "4i", 0.495, 0, 0.2021], ["La", "8j", 0.1497, 0.2528, 0.5564], ["La", "8j", 0.1729, 0.2518, 0.1085], ["Co", "4g", 0, 0.187, 0], ["Ir", "2c", 0, 0, 0.5], ["Ir", "4i", 0.3044, 0, 0.6486], ["Ir", "4i", 0.3197, 0, 0.1622]], "relaxed_in": "r²SCAN", "starting_structure": "a calculated one from the Alexandria database"}, "values": {"sites": {"La1": {"Vzz_1e21_V_per_m2": -4.52, "asymmetry": 0.15, "isotope": "139La", "quadrupole_coupling_size_MHz": 22.5, "highest_NQR_line_MHz": 4.81}, "La2": {"Vzz_1e21_V_per_m2": -5.54, "asymmetry": 0.47, "isotope": "139La", "quadrupole_coupling_size_MHz": 27.6, "highest_NQR_line_MHz": 5.78}, "La3": {"Vzz_1e21_V_per_m2": -2.81, "asymmetry": 0.69, "isotope": "139La", "quadrupole_coupling_size_MHz": 14.0, "highest_NQR_line_MHz": 2.85}, "La4": {"Vzz_1e21_V_per_m2": 5.83, "asymmetry": 0.17, "isotope": "139La", "quadrupole_coupling_size_MHz": 29.0, "highest_NQR_line_MHz": 6.2}, "Co": {"Vzz_1e21_V_per_m2": -6.67, "asymmetry": 0.38, "isotope": "59Co", "quadrupole_coupling_size_MHz": 67.7, "highest_NQR_line_MHz": 14.3}, "Ir1": {"Vzz_1e21_V_per_m2": -16.1, "asymmetry": 0.71, "Vzz_axis": "along b", "isotope": "191Ir", "quadrupole_coupling_size_MHz": 318, "highest_NQR_line_MHz": 172}, "Ir2": {"Vzz_1e21_V_per_m2": -9.14, "asymmetry": 0.54, "Vzz_axis": "at 89° to its shortest bond (to La)", "isotope": "191Ir", "quadrupole_coupling_size_MHz": 180, "highest_NQR_line_MHz": 94.4}, "Ir3": {"Vzz_1e21_V_per_m2": 25.9, "asymmetry": 0.54, "Vzz_axis": "towards a neighbouring La", "isotope": "191Ir", "quadrupole_coupling_size_MHz": 512, "highest_NQR_line_MHz": 268}}}, "ground_state": {"method": "r²SCAN", "program": "dft", "energy_above_hull_meV_per_atom": 70, "magnetic_order": "none"}, "notes_on_the_results": {"notes": ["By Löwdin's projections in the DFT code, Ir1's d orbitals hold 8.08 electrons, and dxy + dx²−y² − (dxz + dyz)/2 − dz² is −0.02, with z along the axis of Vzz; Ir2's d orbitals hold 8.11 electrons, and dxy + dx²−y² − (dxz + dyz)/2 − dz² is −0.03, with z along the axis of Vzz; Ir3's d orbitals hold 8.11 electrons, and dxy + dx²−y² − (dxz + dyz)/2 − dz² is +0.06, with z along the axis of Vzz. These counts move charge from anions to cations, so they compare only between sites with like neighbours, and to about 0.03 electron. A positive imbalance makes Vzz more positive, but uneven p orbitals, which aren't counted, often outweigh it.", "The gradient at Ir1, Ir2 and Ir3 is less sure than the known error says.", "At La1, La2, La3, La4 and Co, a coarser mesh of k-points may change the gradient by up to a quarter, or by 0.04 × 10²¹ V/m² where it is small.", "The remaining notes are on the crystal's structure and ground state.", "The crystal's relaxation moved far from the starting structure."]}, "run_times": {"this_property": ["r²SCAN single point with electric field gradients (19 atoms, 405 k-points): 2.4 min on 16 vCPUs (Intel Xeon).", "r²SCAN single point with electric field gradients on a coarser k-mesh as a check (19 atoms, 192 k-points): 4.4 min on 4 vCPUs (Intel Xeon).", "r²SCAN single point (19 atoms, 192 k-points): 1.9 min on 16 vCPUs (Intel Xeon).", "Together these used 86 vCPU-minutes."]}}